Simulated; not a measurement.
{"formula": "Hf4AlC2S", "space_group": "P-6m2", "property": "phonon-limited electrical resistivity", "method": {"name": "Harmonic phonons and their coupling to the electrons by linear response in PBEsol, with spin–orbit coupling, and then the Boltzmann equation, whose result our own script scales to the converged plasma energy", "program": "dft", "known_error": "In our tests on 16 heavy metals it gave 0.6 to 1.3 times the measured resistivities, and typically 0.85 times."}, "notes": ["The mesh of phonons stands for a supercell 13 Å wide. The electrons' smearing of 0.4 eV, with which the phonons were calculated, can hide a weak charge-density wave. For the sums over the Fermi surface, the phonons and their coupling were interpolated onto a much denser mesh.", "The resistivity that is given without an axis is the inverse of the conductivity's mean over directions, the mean free path is a mean too, and the plasma energy a root mean square.", "The wire is a square one along the best of three directions at right angles, whose walls scatter every electron diffusely. Wires in other directions may differ: in our two tests on cubic metals, they gave up to 7% more in NiAl, and about twice as much in ReO₃.", "In our tests on 19 superconductors, which were without spin–orbit coupling, λ in PBEsol missed the value inferred from experiment by a factor of 1.4 on average.", "It's in PBEsol since we don't run r²SCAN's linear response with spin–orbit coupling."], "caution": "Some of these results are doubtful; see the notes after them.", "values": {"resistivity_300K_microohm_cm": 21, "resistivity_by_axis_300K_microohm_cm": {"a": 18, "c": 35}, "resistivity_rise_300K_percent_per_K": 0.4, "resistivity_77K_microohm_cm": 2.6, "resistivity_of_8nm_wire_along_best_of_three_axes_300K_microohm_cm": 34, "current_weighted_mean_free_path_300K_nm": 13, "drude_lifetime_300K_fs": 23, "electronic_thermal_conductivity_by_wiedemann_franz_300K_W_per_m_K": 35, "plasma_energy_eV": 3.2, "plasma_energy_by_axis_eV": {"a": 3.5, "c": 2.4}, "root_mean_square_fermi_speed_1e6_m_per_s": 0.5, "states_of_both_spins_at_fermi_level_per_eV_per_atom": 0.24, "electron_phonon_coupling_lambda": 0.21, "transport_electron_phonon_coupling": 0.21, "phonon_energy_below_which_half_of_the_transport_coupling_lies_meV": 21, "phonon_energy_below_which_half_of_the_resistivity_at_77K_lies_meV": 18}, "structure": {"cell": {"a": 3.323, "c": 13.15}, "sites": [["Hf", "2g", 0, 0, 0.3616], ["Hf", "2h", "1/3", "2/3", 0.1753], ["Al", "1a", 0, 0, 0], ["C", "2i", "2/3", "1/3", 0.2697], ["S", "1d", "1/3", "2/3", 0.5]], "relaxed_in": "r²SCAN", "starting_structure": "a calculated one from the Open Quantum Materials Database"}, "ground_state": {"method": "r²SCAN", "program": "dft", "energy_above_hull_meV_per_atom": 11, "magnetic_order": "none"}, "notes_on_the_results": {"notes": ["The values aren't for the structure given, but for the one to which it relaxes again in PBEsol without spin–orbit coupling, where its volume is 2.1% smaller.", "In μΩ cm, the resistivity is 1207 times the transport coupling, λ_tr, over the square of the plasma energy in eV, times 0.90 for how fully 300 K excites the phonons, and times 0.93 for the rest: the current favours the states that scatter least, and the bands change within kT of the Fermi level. The rise with temperature and the value at 77 K are by Ziman's formula, which at 77 K lay 10 to 80% above the full Boltzmann equation in our tests.", "The mean free path isn't scaled to the converged plasma energy, and its convergence with the mesh for the Fermi surface wasn't checked. With an eighth of the points on the mesh for the Fermi surface, the resistivity comes out within 1%, and the wire's differs by under 1%. The full mesh's density of states is within 3% of the converged one. The phonons' own mesh wasn't refined. At q = (0, 0, 0.5) and q = (0.5, 0, 0.5) in the reciprocal axes of the cell that is given, where a distortion would double the primitive cell, the phonons are merely interpolated, so an instability there could be missed."]}, "run_times": {"this_property": ["PBEsol single point, 2 runs (8 atoms): 10 s (98 k-points) and 26 s (900 k-points) on 4 vCPUs (Intel Xeon).", "PBEsol relaxation (8 atoms, 363 k-points, 5 steps): 22 s on 4 vCPUs (Intel Xeon).", "PBEsol+SOC DFPT electron–phonon coupling with its ground state, Boltzmann resistivity and Eliashberg equations (8 atoms, 432 k-points, 16-point q-mesh, 8,192-point fine k- and q-mesh): 61 min on 60 vCPUs (Intel Xeon).", "Together these used 61 vCPU-hours."]}}